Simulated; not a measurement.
{"formula": "V2CrPtN", "space_group": "P4/mmm", "property": "plasma frequency and Fermi velocity", "method": {"name": "r²SCAN", "program": "The DFT code and BoltzTraP2 26.3.1", "known_error": "In our tests on 28 metals, its plasma frequencies missed the measured ones by 13% in the median and were mostly too high, most of all in the magnets Fe and FeSn, at 1.7 and 2.6 times the measured."}, "notes": ["BoltzTraP2 interpolated the bands from 294 irreducible k-points. The sums over the Fermi surface are at 300 K, without spin–orbit coupling. The plasma frequency is Drude's, unscreened. All electrons are taken to have one mean free path λ, which isn't calculated. Correlations that make electrons heavier are left out.", "These are the figures of the magnetic order that is given, and can change much with that order.", "The remaining notes are on the crystal's structure and ground state.", "r²SCAN can give a metal moments that are too large, or that the real one lacks, and can choose the wrong order."], "values": {"plasma_frequency_eV": 4.04, "rms_fermi_velocity_1e5_m_per_s": 3.34, "resistivity_times_mean_free_path_1e-16_ohm_m2": 11.2, "lowest_plasma_frequency_eV": 3.91, "highest_plasma_frequency_eV": 4.28, "resistivity_times_mean_free_path_along_best_axis_1e-16_ohm_m2": 10.8, "resistivity_times_mean_free_path_along_worst_axis_1e-16_ohm_m2": 11.5, "spin_polarisation_of_current_percent": 10}, "structure": {"cell": {"a": 3.929, "c": 3.957}, "sites": [["V", "2e", 0, 0.5, 0.5], ["Cr", "1a", 0, 0, 0], ["Pt", "1c", 0.5, 0.5, 0], ["N", "1b", 0, 0, 0.5]], "relaxed_in": "r²SCAN", "starting_structure": "a calculated one from the Open Quantum Materials Database"}, "ground_state": {"method": "r²SCAN", "program": "dft", "energy_above_hull_meV_per_atom": 57, "magnetic_order": "ferrimagnetic"}, "notes_on_the_results": {"notes": ["The plasma frequency is 3.91 eV in the ab plane and 4.28 along c, with a root mean square of 4.04.", "The resistivity times λ is 11.5 × 10⁻¹⁶ Ω m² in the ab plane and 10.8 along c, with a harmonic mean of 11.2.", "The mean plasma frequency is 3.00 eV for the spin of the positive moments and 2.70 eV for the spin of the negative moments, which add in squares. In these sums the two spins have 0.21 and 0.48 states per eV and atom, with root-mean-square velocities of 4.50 and 2.68 × 10⁵ m/s. With one relaxation time, the current's spin polarisation is 10%, in favour of the spin of the positive moments."]}, "run_times": {"this_property": ["r²SCAN single point with band energies (5 atoms, 1,400 k-points, bands at 128 k-points, spin-polarised): 29 s on 4 vCPUs (AMD EPYC).", "r²SCAN single point with band energies, 2 runs (5 atoms, 1,400 k-points, spin-polarised): 10 s (bands at 294 k-points) and 14 s (bands at 320 k-points) on 16 vCPUs (AMD EPYC).", "BoltzTraP2, band interpolation and Boltzmann transport, 2 runs (5 atoms, 10 bands): 13 s (128 irreducible k-points) and 14 s (294 irreducible k-points) on 4 vCPUs (AMD EPYC).", "Together these used 10 vCPU-minutes."]}}